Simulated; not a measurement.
{"formula": "La9Y2Sc", "space_group": "P4/mmm", "property": "relaxed structure and formation energy", "method": {"name": "r²SCAN", "program": "dft", "known_error": "On alloys and other crystals with few anions or none in our tests, it missed measured formation enthalpies by 0.05 eV per atom and volumes by 1.5% on average. Its competing phases and elements may have used any of our builds. Put on one zero, their energies agreed within 0.13 meV per atom in nine of ten, but about one magnetic run in fifty ended in another state."}, "notes": ["The hull is built from a list of measured and predicted phases of these elements, in the same method. Most of those were relaxed by a learned potential and then loosely by DFT, which in a few left the potential's cell as it was.", "In our tests the cohesive energies of 22 transition metals missed by 0.4 eV per atom on average, and a compound carries its elements' errors in proportion.", "The states at the Fermi level are averaged over about 0.1 eV.", "A label such as La1 counts that element's sites, in the structure's order.", "The formation energy is relative to double hcp La, hcp Y (ferromagnetic in r²SCAN, unlike the real metal; the moments lower that metal by about 40 meV per Y atom) and hcp Sc (ferromagnetic in r²SCAN, unlike the real metal; the moments lower that metal by about 40 meV per Sc atom).", "Our list of phases has no other structure of this formula, so none was compared.", "r²SCAN can give a metal moments that are too large, or that the real one lacks, and can choose the wrong order."], "structure": {"cell": {"a": 5.274, "c": 15.853}, "sites": [["La", "1a", 0, 0, 0], ["La", "2e", 0, 0.5, 0.5], ["La", "2g", 0, 0, 0.3309], ["La", "4i", 0, 0.5, 0.1623], ["Y", "2h", 0.5, 0.5, 0.3314], ["Sc", "1c", 0.5, 0.5, 0]], "relaxed_in": "r²SCAN", "before_relaxation": {"source": "a calculated one from the Alexandria database", "space_group": "P4/mmm", "cell": {"a": 5.177, "c": 15.541}, "sites": [["La", "1a", 0, 0, 0], ["La", "2e", 0, 0.5, 0.5], ["La", "2g", 0, 0, 0.3317], ["La", "4i", 0, 0.5, 0.1624], ["Y", "2h", 0.5, 0.5, 0.331], ["Sc", "1c", 0.5, 0.5, 0]]}}, "values": {"formation_energy_eV_per_atom": 0.009, "energy_above_hull_meV_per_atom": 9, "cohesive_energy_eV_per_atom": 3.96, "band_gap_eV": 0.0, "states_at_fermi_level_per_eV_per_atom": 0.86, "unenhanced_sommerfeld_coefficient_mJ_per_K2_per_mol_of_atoms": 2.02, "density_g_per_cm3": 5.55, "volume_Å3_per_atom": 36.75, "magnetic_order": "antiferromagnetic", "kind_of_order_is_decided_in_this_method": true, "net_moment_μB_per_formula_unit": 0.0, "dimensions_of_bonding": 3, "is_polar": false, "nearest_neighbours_Å": {"La–La": 3.68, "La–Sc": 3.68, "La–Y": 3.73}, "neighbours": {"La1": "8 La at 3.68 Å and 4 Sc at 3.73 Å [cuboctahedron]", "La2": "8 La (4 at 3.73 and 4 at 3.76 Å) and 4 Y at 3.75 Å [cuboctahedron]", "La3": "4 Y at 3.73 Å and 8 La (4 at 3.75 and 4 at 3.76 Å) [cuboctahedron]", "La4": "8 La (2 at 3.68, 4 at 3.73 and 2 at 3.75 Å), 2 Sc at 3.68 Å and 2 Y at 3.76 Å [cuboctahedron]", "Y": "12 La (4 at 3.73, 4 at 3.75 and 4 at 3.76 Å) [cuboctahedron]", "Sc": "12 La (8 at 3.68 and 4 at 3.73 Å) [cuboctahedron]"}, "lowest_mixture_of_other_formulas": [{"formula": "La", "share_of_atoms": 0.75}, {"formula": "Y", "share_of_atoms": 0.167}, {"formula": "Sc", "share_of_atoms": 0.083}], "energy_above_that_mixture_meV_per_atom": 9}, "notes_on_the_results": {"notes": ["DFT reaches this structure both by itself and after a learned potential has taken the relaxation's first steps. No distortion of lower symmetry was looked for, except any that an order of spins or orbitals brings, so the crystal may be unstable against one."]}, "run_times": {"relaxation_and_ground_state": ["The learned potential PET-MAD, first guess at the structure, which DFT may not use (12 atoms): 14 s on 4 vCPUs (AMD EPYC).", "r²SCAN single point, 7 runs (12 atoms): from 16 s (100 k-points, light settings) to 1.8 min (32 k-points, spin-polarised) on 4 vCPUs (AMD EPYC), summing to 8.4 min.", "r²SCAN single point, 10 runs (spin-polarised, light settings): from 28 s (12 atoms, 150 k-points) to 5.1 min (24 atoms, 64 k-points) on 16 vCPUs (AMD EPYC), summing to 18 min.", "r²SCAN relaxation, 5 runs (spin-polarised): from 42 s (12 atoms, 100 k-points, 2 steps) to 1.9 min (24 atoms, 100 k-points, 4 steps) on 16 vCPUs (AMD EPYC), summing to 6.6 min.", "r²SCAN relaxation (12 atoms, 36 k-points, 4 steps): 25 s on 4 vCPUs (AMD EPYC).", "r²SCAN single point with band energies (24 atoms, 100 k-points, bands at 58 k-points, spin-polarised): 3.1 min on 16 vCPUs (AMD EPYC).", "Together these used 7.9 vCPU-hours."]}}